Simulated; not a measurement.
{"formula": "In2Cr3F8", "space_group": "P-1", "property": "lattice thermal conductivity", "of": {"temperature_K": 600}, "method": {"name": "the phonons' Boltzmann equation with three-phonon, four-phonon and isotope scattering but none by spins, and wave-like tunnelling between branches, on forces from r²SCAN+U+rVV10", "program": "The DFT code, phono3py 4.13 and FourPhonon 1.3, with our own scripts for the force constants", "known_error": "In our tests near 300 K, some in PBEsol, crystals that were too anharmonic for this method or had imaginary modes came out at 0.3 to 4 times the measured value."}, "notes": ["The crystal is taken as perfectly ordered, and any mixing of its elements on one kind of site, as in a solid solution, would usually lower the conductivity, and greatly if their masses differ widely.", "The forces are those of the antiferromagnetic state that was calculated, at 0 K. Heat that the spins carry is left out, and so is their scattering of phonons. That scattering would lower the lattice's part, above all where the spins are disordered. In our test at 300 K, MnF₂, MnO and MnTe, and NiO and Fe₂O₃ with a U, came out at 0.7 to 1.4 times their measured conductivities, but Cr₂O₃ at 3.4 times.", "An element's sites are numbered in the order in which the structure lists them.", "Wavevectors q are in the reciprocal axes of the conventional cell.", "The remaining notes are on the crystal's structure and ground state.", "In our tests on five chlorides and bromides, the gap in r²SCAN with a U was up to 1.5 eV too narrow. We have tested no fluoride, whose gap may be several eV too narrow.", "r²SCAN+U+rVV10 can choose the wrong magnetic order, or give one to a crystal that really has none."], "caution": "Some of these results are doubtful; see the notes after them.", "structure": {"cell": {"a": 5.44, "b": 5.856, "c": 7.681, "alpha": 66.29, "beta": 84.86, "gamma": 77.6}, "sites": [["In", "2i", 0.0996, 0.678, 0.5995], ["Cr", "1a", 0, 0, 0], ["Cr", "2i", 0.4672, 0.2513, 0.0614], ["F", "2i", 0.203, 0.8902, 0.8048], ["F", "2i", 0.1727, 0.3642, 0.9003], ["F", "2i", 0.3339, 0.8628, 0.1306], ["F", "2i", 0.2896, 0.3027, 0.2722]], "relaxed_in": "r²SCAN+U+rVV10 (U = 1 eV on Cr)", "starting_structure": "a calculated one from the Alexandria database"}, "values": {"conductivity_W_per_m_K": null}, "ground_state": {"method": "r²SCAN+U+rVV10", "program": "dft", "energy_above_hull_meV_per_atom": 148, "magnetic_order": "antiferromagnetic"}, "notes_on_the_results": {"notes": ["The conductivity isn't settled, since in displacements as large as thermal motion's at 600 K the cubic forces are 35.2% of the harmonic ones, and we trust force constants of the lattice at rest only up to 30%. The fitted force constants give no imaginary phonon.", "Its phonons' widths are on average 15.4% of their frequencies, counting none as over 100%, where we trust this perturbation theory only up to 8%. Without four-phonon scattering, whose calculated rates are unsure once they are so high, the mean width would be 9.5%. Much of the heat would pass by tunnelling between modes, which this method overestimates in a crystal of weakly bound layers, chains or molecules. The solution itself came to 0.68 W/(m K), as a mean over directions. That and the figures below may be far off, and count as no values. In our tests, crystals that were too anharmonic mostly came out at 0.4 to 0.9 times their measured conductivities, but CuI at 4 times. The force constants were fitted to the forces in 70 randomly displaced supercells, with Born charges found by perturbation theory with PBEsol+U, on the crystal as relaxed in that, with a U of 2.8 eV on Cr.", "By direction, the solution came to 0.96 W/(m K) along a, 0.55 along b and 0.51 along c, and its principal values are 0.41, 0.56 and 1.05. The lowest lies 28° from the normal to a and b. The lowest isn't settled, since much of it is tunnelling between modes, which this method overestimates across weakly bound layers or chains.", "The heat capacity is 2.37 MJ/(m³ K). In displacements as large as classical thermal motion's, the cubic forces are 35% of the harmonic ones. The strongest bonds set that figure, which says little of a loosely held atom. Over all the modes, most of which carry little heat, the phonons' widths are on average 15.4% of their frequencies, and would be 9.5% without four-phonon scattering. Four-phonon collisions make 31% of the scattering of those that carry the heat.", "Half of the heat is carried by phonons below 30 cm⁻¹, and nine tenths below 232, in a spectrum that reaches 565 and whose widest gap runs from 314 to 363. Half is carried by free paths of over 2.5 nm, in modes that hold 1.3% of the heat capacity. Half is carried by phonons that are faster than 1.5 km/s, and half by those that live longer than 1.7 ps. These medians follow whichever modes still carry the heat, so more scattering can raise them.", "By frequency, in steps of 50 cm⁻¹ from zero, the shares of the heat are 68, 10, 5, 5, 4, 1, 0, 1, 1 and 2%, with 3% above 500. By branch, counted from the lowest at each wavevector, the first 6 carry 21, 27, 20, 3, 2 and 1%, and the other 33 together 26%.", "These are the 8 modes with the largest shares of the heat on this mesh of 693 wavevectors, each with its number of equivalent wavevectors, its frequency, speed and lifetime, and their joint share: branch 2 at q = (0, 1/9, −2/63), ×2, 12 cm⁻¹, 2.1 km/s, 12 ps, 1.9%; branch 3 at q = (1/11, 0, 0), ×2, 21 cm⁻¹, 3.4 km/s, 5.0 ps, 1.9%; branch 2 at q = (1/11, 1/9, 1/9), ×2, 14 cm⁻¹, 2.1 km/s, 12 ps, 1.8%; branch 2 at q = (1/11, 0, 0), ×2, 10 cm⁻¹, 2.0 km/s, 13 ps, 1.7%; branch 3 at q = (0, 0, 1/7), ×2, 14 cm⁻¹, 2.0 km/s, 11 ps, 1.7%; branch 2 at q = (0, 1/9, 1/9), ×2, 14 cm⁻¹, 2.2 km/s, 8.3 ps, 1.6%; branch 3 at q = (1/11, 0, 1/7), ×2, 21 cm⁻¹, 3.0 km/s, 4.7 ps, 1.3%; branch 1 at q = (0, 1/9, −2/63), ×2, 10 cm⁻¹, 1.9 km/s, 9.5 ps, 1.3%. The modes nearest Γ also stand for the longer waves that the mesh misses, so their shares, and those of the lowest frequencies, depend on the mesh. The four-phonon rates are sampled at random, so the lifetime and share of a mode that is scattered mostly that way can be far off.", "It would be 23% higher without four-phonon scattering, the same with one isotope of each element, and the same by relaxation times, which treat every collision as resisting the flow. Tunnelling between modes gives 59% of it, or 0.40 W/(m K), which is left out of the shares of the heat above. Our own correction for the longest sound waves, which phono3py's mesh samples poorly, gives 5% of the conductivity. In grains of 100 nm, whose walls scatter every phonon, it is 0.66 W/(m K), or 97% as much. That includes 0.40 W/(m K) of tunnelling, which was calculated again with the walls' scattering added to the modes' widths. Of the heat in those grains, tunnelling aside, half is carried below 32 cm⁻¹ and nine tenths below 241, and the lowest three branches carry 66%. Tunnelling isn't calculated again for the mean values without four-phonon scattering and with one isotope of each element, but is held at 0.40 W/(m K).", "By the fitted force constants, the lowest optical mode at Γ is 45 cm⁻¹, with 78% of its kinetic energy on In and 15% on F; and the lowest mode of the waves that double the cell, at q = (0, 0, 1/2), is 17 cm⁻¹, moving the atoms mostly along a, with 43% of its kinetic energy on In, 29% on F and 28% on Cr (18% on Cr2). Under 40 cm⁻¹ the fit can be off by tens of cm⁻¹, and can hide a weak instability. A mode can be low because its atoms are heavy, so these shares needn't show which atom is held most loosely.", "At 600 K its phonons are strongly damped. Heat then also shifts their frequencies, which is left out, and can change the value by a third or more.", "In its harmonic spectrum, by frozen waves, a mode at Γ or on the zone's boundary is too soft, beside the calculation's noise, to be sure of its frequency or that it's real.", "The remaining notes are on the crystal's structure and ground state.", "The crystal's relaxation moved far from the starting structure.", "The lowest calculated mixture of competing phases rests on the fitted energy of Cr, with which that metal's compounds are usually off by 0.1 eV for each of its atoms, and seldom by over 0.3. Alloys and other metal-rich compounds of Cr are left out in r²SCAN+U+rVV10, and one of them might lower the mixture."]}, "run_times": {"this_property": ["Drawing of randomly displaced supercells: 2 s on 4 vCPUs (AMD EPYC).", "r²SCAN+U+rVV10 single point, 74 runs (spin-polarised): from 32 s (78 atoms, 4 k-points) to 3.9 min (130 atoms, 9 k-points) on 16 vCPUs (AMD EPYC), summing to 1.7 h.", "PBEsol+U single point, 2 runs (26 atoms, 24 k-points, spin-polarised): 12 to 13 s each on 16 vCPUs (AMD EPYC).", "PBEsol+U search for the lowest filling of the orbitals (26 atoms, 8 k-points, spin-polarised, light settings): 15 s on 4 vCPUs (AMD EPYC).", "PBEsol+U relaxation, 3 runs (26 atoms, spin-polarised): from 13 s (24 k-points, 2 steps) to 32 s (96 k-points, 2 steps) on 16 vCPUs (AMD EPYC), summing to 74 s.", "PBEsol+U single point with band energies, 2 runs (26 atoms, 96 k-points, spin-polarised): 46 s (bands at 46 k-points) and 53 s (bands at 91 k-points) on 16 vCPUs (AMD EPYC).", "PBEsol+U DFPT permittivity and Born charges with their ground state (26 atoms, 36 k-points, further k-points of its own for the field's response, spin-polarised): 3.8 min on 16 vCPUs (AMD EPYC).", "phono3py and FourPhonon, phonon Boltzmann transport with three-phonon scattering and randomly sampled four-phonon processes, after a fit of force constants to given forces (13 atoms, 693 three-phonon q-points): 11 min on 16 vCPUs (AMD EPYC).", "Together these used 32 vCPU-hours."]}}